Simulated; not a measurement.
{"formula": "Ag3BiS3", "space_group": "R3c", "property": "Seebeck coefficient against doping and temperature", "of": {"carriers": "holes"}, "method": {"name": "Boltzmann equation at a constant relaxation time, on r²SCAN's bands with spin–orbit coupling", "program": "The DFT code and BoltzTraP2 26.3.1", "known_error": "In our tests on 18 doped crystals with gaps under 1 eV in r²SCAN, it missed 76 measured coefficients by 24 μV/K in the median, and nine in ten by under 100."}, "notes": ["BoltzTraP2 interpolated the bands from 157 k-points that symmetry leaves distinct, and misses further points near the edges by about 2 meV.", "Each mass is that of one parabolic band with as many holes and the same conductivity or Seebeck coefficient. Those are of the holes alone, and count the undoped crystal's own among them.", "The values without an axis are for grains of all orientations side by side.", "While one sign of carrier conducts, the coefficient depends on how the relaxation time changes with energy, and not on its length. The second set of values has scattering in proportion to the density of states, which in doped crystals missed measurements by more, nearly always falling short, and sometimes had the wrong sign.", "The highest power factor is sought among the dopings of 10¹⁷ to 10²¹ per cm³ that give the coefficient the carriers' own sign, and leave the Fermi level within 0.5 eV of the gap.", "Doping only moves the Fermi level in the static crystal's bands, which is crude at 10²¹ per cm³. Phonon drag and polarons are left out, and whether the crystal can be so doped or so heated isn't calculated.", "The remaining notes are on the crystal's structure and ground state.", "r²SCAN puts Cu's and Ag's filled d levels too high, so such a compound's gap is typically 0.6 to 1.1 eV too narrow, and can close.", "With spin–orbit coupling a gap in r²SCAN is usually too narrow, so it needn't be nearer the real one than the gap without."], "caution": "Some of these results are doubtful; see the notes after them.", "structure": {"cell": {"a": 11.272, "c": 8.706}, "sites": [["Ag", "18b", 0.0329, 0.4004, 0], ["Bi", "6a", 0, 0, 0.1533], ["S", "18b", 0.2253, 0.1202, 0.4959]], "relaxed_in": "r²SCAN", "starting_structure": "a calculated one, made by putting other elements into a structure from the Materials Project or the Crystallography Open Database and relaxing it with the learned potential PET-OMat"}, "values": {"net_doping_per_cm3": [1e+18, 1e+19, 1e+20, 1e+21], "seebeck_coefficient_microvolt_per_K": {"300 K": [410, 219, 73, null], "600 K": [501, 307, 133, null], "900 K": [347, 357, 177, null]}, "seebeck_coefficient_with_scattering_by_density_of_states_microvolt_per_K": {"300 K": [358, 172, 42, null], "600 K": [447, 253, 86, null], "900 K": [428, 302, 122, null]}, "seebeck_coefficient_by_axis_microvolt_per_K": {"a": {"300 K": [410, 219, 74, null], "600 K": [502, 307, 133, null], "900 K": [402, 359, 178, null]}, "c": {"300 K": [408, 217, 71, null], "600 K": [497, 304, 130, null], "900 K": [165, 348, 175, null]}}, "conductivity_over_relaxation_time_1e18_per_ohm_m_s": {"300 K": [0.054, 0.54, 4.9, null], "600 K": [0.051, 0.5, 4.7, null], "900 K": [0.08, 0.47, 4.4, null]}, "conductivity_over_relaxation_time_by_axis_1e18_per_ohm_m_s": {"a": {"300 K": [0.065, 0.64, 5.9, null], "600 K": [0.061, 0.6, 5.7, null], "900 K": [0.092, 0.57, 5.4, null]}, "c": {"300 K": [0.033, 0.33, 2.9, null], "600 K": [0.03, 0.3, 2.8, null], "900 K": [0.056, 0.28, 2.6, null]}}, "undoped_seebeck_coefficient_microvolt_per_K": {"600 K": 133, "900 K": 138}, "undoped_seebeck_coefficient_with_scattering_by_density_of_states_microvolt_per_K": {"600 K": 551, "900 K": 400}, "undoped_seebeck_coefficient_by_axis_microvolt_per_K": {"a": {"600 K": 253, "900 K": 250}, "c": {"600 K": -178, "900 K": -139}}, "undoped_conductivity_over_relaxation_time_1e18_per_ohm_m_s": {"600 K": 0.0027, "900 K": 0.059}, "undoped_conductivity_over_relaxation_time_by_axis_1e18_per_ohm_m_s": {"a": {"600 K": 0.0029, "900 K": 0.062}, "c": {"600 K": 0.0022, "900 K": 0.051}}, "undoped_carriers_of_each_sign_per_cm3": {"600 K": 3.2e+16, "900 K": 8.1e+17}, "fermi_level_below_the_valence_band_top_eV": {"300 K": [-0.06, 0.01, 0.14, null], "600 K": [-0.17, -0.05, 0.12, null], "900 K": [-0.28, -0.13, 0.09, null]}, "conductivity_mass_in_electron_masses": {"300 K": [0.52, 0.53, 0.57, null], "600 K": [0.56, 0.56, 0.6, null], "900 K": [0.6, 0.6, 0.63, null]}, "seebeck_mass_in_electron_masses": {"300 K": [0.52, 0.52, 0.54, null], "600 K": [0.54, 0.54, 0.55, null], "900 K": [0.55, 0.55, 0.56, null]}, "highest_power_factor_over_relaxation_time_1e10_W_per_m_K2_s": {"300 K": 3.0, "600 K": 8.3, "900 K": 14}, "doping_at_that_power_factor_per_cm3": {"300 K": 3e+19, "600 K": 1e+20, "900 K": 2e+20}, "seebeck_coefficient_at_that_power_factor_microvolt_per_K": {"300 K": 135, "600 K": 135, "900 K": 141}, "gap_of_these_bands_eV": 0.78}, "ground_state": {"method": "r²SCAN", "program": "dft", "energy_above_hull_meV_per_atom": 16, "magnetic_order": "none"}, "notes_on_the_results": {"notes": ["The undoped crystal's own electrons and holes change the coefficient by 10 μV/K or more up to 10¹⁸ per cm³ at 900 K, and the second set's often at heavier doping and lower temperature too. Those values hang on the gap, and on giving electrons and holes the same relaxation time. r²SCAN usually makes a gap too narrow. HSE06 gives these bands a gap of 1.28 eV.", "The bands have a gap of 0.78 eV, against a gap of 1.12 eV without spin–orbit coupling.", "Within 0.3 eV of their top, the valence bands have maxima at Γ (one valley).", "The undoped values hang on the gap, and the coefficient above all on the assumption that electrons and holes have the same relaxation time. At 600 K they hold only for a perfect crystal, since a real one's defects can outnumber so few carriers. At 300 K the gap is too wide for the sums to give them.", "A null Seebeck coefficient at one doping is where the Fermi level would lie over 0.5 eV beyond the gap, which wasn't calculated.", "The remaining notes are on the crystal's structure and ground state.", "The crystal's relaxation moved far from the starting structure.", "Another structure of this formula, one built by analogy with a form of Ag₃SbS₃, in space group P2_1/c, lies 11 meV per atom below the crystal."]}, "run_times": {"this_property": ["r²SCAN+SOC single point with band energies, 3 runs (14 atoms, 28 k-points): from 27 s (bands at 26 k-points) to 84 s (bands at 108 k-points) on 16 vCPUs (AMD EPYC), summing to 2.5 min.", "BoltzTraP2, band interpolation and Boltzmann transport (14 atoms, 14 bands, 157 irreducible k-points): 4 s on 4 vCPUs (Intel Xeon).", "BoltzTraP2, band interpolation and search for valleys (14 atoms, 14 bands, 157 irreducible k-points): 2 s on 4 vCPUs (Intel Xeon).", "Together these used 41 vCPU-minutes."]}}